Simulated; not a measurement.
{"formula": "Ag3Ni3TeO8", "space_group": "C2/m", "property": "magnetocrystalline anisotropy and orbital moments", "method": {"name": "r²SCAN with spin–orbit coupling, by second variation with a local stand-in for r²SCAN's exchange–correlation kernel in the spins' response", "program": "dft", "known_error": "On 20 ferromagnetic metals in our tests, given their measured structures and orders, it had the measured easy direction for 15 and the anisotropy constant within a factor of two for 10, but another order can reverse its sign."}, "notes": ["These values belong to the calculated collinear order, which may well not be the real one, and another order would have others.", "The finest k-mesh has 1,440 points, with 114 empty bands and a smearing of 0.1 eV.", "The remaining notes are on the crystal's structure and ground state.", "r²SCAN+U can choose the wrong magnetic order, or give one to a crystal that really has none."], "caution": "The crystal's structure or ground state is in some doubt; see the notes after the results.", "structure": {"cell": {"a": 10.393, "b": 6.054, "c": 7.296, "beta": 121.8}, "sites": [["Ag", "2a", 0, 0, 0], ["Ag", "4e", 0.25, 0.25, 0], ["Ni", "2c", 0, 0, 0.5], ["Ni", "4f", 0.25, 0.25, 0.5], ["Te", "2d", 0, 0.5, 0.5], ["O", "4i", 0.1098, 0, 0.3374], ["O", "4i", 0.406, 0, 0.6648], ["O", "8j", 0.1409, 0.2612, 0.6672]], "relaxed_in": "r²SCAN+U (U = 2.4 eV on Ni)", "starting_structure": "a calculated one from the Alexandria database"}, "values": {"anisotropy_constant_MJ_per_m3": null}, "ground_state": {"method": "r²SCAN+U", "program": "dft", "energy_above_hull_meV_per_atom": 24, "magnetic_order": "ferrimagnetic", "kind_of_order_is_decided_in_this_method": false}, "notes_on_the_results": {"notes": ["None of the figures below is given as a value, since it is an oxide or a halide that comes out as a metal, which is often false and then spoils the anisotropy.", "Spin–orbit coupling is added to the collinear state by second variation. In r²SCAN the spin moments within atomic spheres are Ni1 −1.60, Ni2 1.41, O1 −0.06, O2 0.09 μB. This calculation leaves out the U, so its moments and gap differ from the ground state's. The net spin moment gives μ₀M = 0.08 T.", "The easiest direction comes out as b. Spins along [−0.20 0 1] cost 50.57 meV per magnetic atom more, and along [101], the hardest, 53.91. The barrier between the first two is K = 124.62 MJ/m³, to within about 0.72 from the k-points and their smearing.", "Orbital moments within atomic spheres, in second variation, with the spins along b and then along [−0.20 0 1], and positive where parallel to the atom's spin: Ag1 0.002 and 0.002; Ni1 0.070 and 0.064; Ni2 0.065 and 0.054; O1 0.001 and −0.003 μB.", "In the calculated order, spins are opposed in all of the Ni1–Ni2 pairs at 3.01 Å and in none of the Ni2–Ni2 pairs at 3.03 Å. An element's sites are numbered as they come in the structure. The real crystal's pattern can be another.", "The remaining notes are on the crystal's structure and ground state.", "The magnetic order is undecided, since the lowest states are too close to rank with confidence.", "The ground state's Fermi level lies about 0.4 eV below a gap of about 1.0 eV, with 1 hole between them for every 15 atoms.", "The crystal comes out as a metal with its U, which suits insulators: a U favours moments, and an order of charges or orbitals that would open a gap can be missed."]}, "run_times": {"this_property": ["r²SCAN single point with force-theorem magnetic anisotropy, 2 runs (15 atoms, 180 k-points, spin-polarised): 55 s and 3.0 min (1,440-point k-mesh for the non-self-consistent bands) on 16 vCPUs (AMD EPYC).", "pymatgen, Ewald sums of magnetic dipoles: 1 s on 4 vCPUs (Intel Xeon).", "Together these used 63 vCPU-minutes."]}}